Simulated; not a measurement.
{"material": "amorphous SiO₂/largely crystalline HfO₂ with an oxide layer of 50% Ge and 50% Mo", "family": "dipole layers between amorphous silica and largely crystalline hafnia", "design": {"dopant": "Mo", "codopant": "Ge", "share": 50}, "added_cations_1e14_per_cm2": {"Ge": 3.63, "Mo": 3.63}, "method": "Learned potentials made this structure. NEP89 quenched the two films, and PET-MAD relaxed them, and then, with every mass set to 25 u, melted the middle of the stack at 5000 K, held it at 3200 K for 4.5 ps, cooled it to 1400 K in 9 ps and then to 100 K, and relaxed it. r²SCAN at 500 eV (PAW, Γ point, dipole correction) then relaxed it for up to 12 steps, towards 0.12 eV/Å. Atoms tagged 0 stayed where the potentials put them, and those tagged 2 moved as one body. The undoped stacks' and crystalline oxides' values were calculated beforehand in the DFT code, with the same PAW files. A threshold shift is the vacuum step of a blank, which is the same stack with a layer of HfO₂, less this stack's.", "check_against_measurements": "This method missed its check: for six elements, differences between mean shifts were 0.32 V off, where 0.25 was allowed and predicting no change gives 0.44. That supports a large change's direction, and not its size. The other quantities are unchecked. No measured shift was compared for Ge. No measured shift was compared for Mo.", "limits": "There is no silicon channel, gate metal or fixed charge, and the layer was put at the interface by hand. The potentials have no explicit long-range electrostatics. PET-MAD's energies favour large dipoles more than r²SCAN's do, so it probably exaggerates differences between layers. The slab's free faces can set its gap. The melt's height is fixed by an assumed volume for each oxide, which the added thickness mostly repeats.", "note": "This is one small glass. Its step scatters from glass to glass by 0.6 to 1.2 V, depending on the layer, so only the mean of many is a prediction. A state's shares are as the DFT code divides it among the atoms, and another division would give other shares.", "zero_of_the_shifts": "The blank only adds HfO₂ to HfO₂, which should shift nothing, yet its vacuum step lies 0.26 ± 0.05 V from that of the stack with no layer, for an unknown cause. So the zero of these shifts is unsure by about that much, and those from the blank were mostly more negative than the measured ones.", "threshold_shift_of_all_cells_V": {"mean": -0.362, "standard_error": 0.067, "cells": 127, "mean_from_the_stack_with_no_layer": -0.097}, "r2SCAN": {"vacuum_step_hafnia_less_silica_eV": -2.065, "slab_gap_eV": 2.703, "highest_filled_state_shares": {"O": 0.96, "Si": 0.02, "Hf": 0.0, "Ge": 0.01, "Mo": 0.01}, "lowest_empty_state_shares": {"O": 0.39, "Si": 0.0, "Hf": 0.03, "Ge": 0.02, "Mo": 0.56}, "threshold_shift_V": 0.643, "largest_force_left_eV_per_angstrom": 0.114, "dopants": {"Ge": {"effective_coordination_number": 3.96, "oxygen_bond_angstrom": 1.744, "share_of_its_oxygens_on_Si": 0.29, "share_of_its_oxygens_on_Hf": 0.36}, "Mo": {"effective_coordination_number": 4.18, "oxygen_bond_angstrom": 1.806, "share_of_its_oxygens_on_Si": 0.21, "share_of_its_oxygens_on_Hf": 0.42}}, "Si_O_Si_bridges": 43, "oxygens_on_one_Si": 10, "O_O_bonds": 0}, "structure_from_the_learned_potentials": {"cell_angstrom": [10.5, 10.5, 30.0], "elements": "O O Si O O O O O O Si Si O Si Si Si O O O Si O O O Si O O O Si Si O O Si O O O Si O Si O O Si O O O O O Si O Si O Si Si O O Si Si Si O O O O O Si O O O O Si Si O O O O Hf Hf O Hf O O Hf O Hf O O Hf Hf O Hf O Hf O O O O O O Hf O O O O O Hf O Hf O O Hf Hf O O Hf O O O O O O O O O Hf O O O O Hf O O Hf Hf Hf O O Hf O Hf Hf O O O O O Hf O O O O O O O O Ge O O O Ge O Ge O O O O Ge Mo O O O Mo Mo O O Mo", "tags": "1000010001111101010001000001111010010001110111011001110010010001001010101112121211112221212222111111221111212121222121221211221211112222222211221111111111111111111111111111", "positions_angstrom": [[5.032, 4.556, 10.101], [2.27, 1.735, 8.366], [4.449, 5.534, 6.168], [8.019, 7.15, 5.176], [8.524, 3.012, 6.4], [0.95, 4.151, 10.224], [5.318, 6.712, 5.428], [0.569, 9.319, 8.616], [6.514, 10.289, 7.666], [3.036, 0.809, 9.486], [3.812, 7.973, 12.551], [5.862, 8.59, 9.716], [0.606, 0.678, 11.338], [3.77, 3.024, 13.222], [6.81, 8.898, 8.484], [2.481, 2.298, 13.834], [5.598, 1.404, 5.803], [8.328, 9.051, 9.107], [6.651, 0.181, 6.068], [6.735, 7.722, 7.374], [9.37, 0.597, 7.819], [4.576, 1.955, 12.337], [8.494, 4.187, 7.513], [1.124, 5.967, 8.291], [9.398, 8.479, 6.867], [2.342, 7.92, 7.145], [1.857, 1.486, 6.778], [10.116, 3.26, 10.037], [4.515, 1.336, 9.873], [4.536, 6.594, 12.014], [7.595, 3.915, 11.723], [7.057, 4.287, 8.213], [1.46, 5.424, 15.923], [2.818, 5.676, 6.074], [5.484, 4.293, 8.558], [9.044, 7.336, 12.39], [4.62, 2.615, 6.301], [8.17, 0.663, 5.631], [8.886, 5.684, 7.097], [5.815, 9.251, 11.178], [4.433, 8.385, 14.028], [6.636, 8.381, 12.272], [1.88, 10.378, 6.546], [4.262, 9.219, 11.606], [10.303, 1.662, 10.317], [1.292, 5.718, 9.886], [4.791, 5.529, 7.764], [1.026, 1.716, 14.217], [6.382, 0.252, 11.279], [1.972, 9.331, 7.78], [1.638, 6.504, 6.825], [9.066, 3.804, 11.125], [0.365, 1.236, 12.82], [4.001, 5.31, 11.13], [9.27, 1.555, 6.496], [6.573, 7.714, 5.754], [2.225, 7.879, 12.449], [0.367, 1.914, 6.219], [4.869, 4.063, 5.569], [6.673, 2.781, 11.007], [4.868, 2.918, 7.902], [9.285, 6.987, 6.214], [3.149, 9.836, 8.772], [7.099, 5.464, 11.494], [9.59, 3.572, 8.541], [6.321, 9.27, 5.281], [5.527, 1.627, 11.112], [9.541, 9.507, 8.123], [2.144, 0.724, 10.839], [3.066, 2.214, 5.981], [2.86, 5.904, 10.192], [0.346, 6.641, 5.823], [5.123, 4.235, 20.727], [10.357, 7.081, 19.113], [6.838, 8.543, 20.586], [3.098, 0.686, 23.287], [6.44, 0.573, 21.067], [8.348, 9.777, 22.808], [4.866, 9.568, 20.78], [6.597, 7.372, 24.821], [6.417, 7.034, 19.355], [10.092, 0.466, 21.214], [10.12, 5.807, 21.194], [8.378, 9.945, 20.651], [10.098, 5.933, 23.298], [3.094, 4.559, 24.772], [8.351, 3.269, 24.395], [0.928, 0.594, 15.326], [4.849, 8.52, 24.392], [6.622, 5.697, 21.195], [1.349, 7.049, 23.006], [4.847, 1.804, 23.001], [4.848, 7.052, 23.003], [3.096, 9.81, 24.755], [4.575, 7.451, 17.982], [6.27, 1.562, 19.072], [7.684, 3.67, 13.335], [4.452, 7.693, 20.404], [9.131, 5.379, 15.366], [1.816, 7.953, 19.774], [10.096, 7.372, 24.821], [3.098, 5.932, 23.298], [3.07, 0.005, 21.101], [0.887, 9.821, 16.911], [0.465, 6.789, 10.739], [1.214, 5.556, 19.139], [6.597, 5.936, 23.295], [5.681, 2.335, 15.701], [10.102, 2.119, 24.815], [6.988, 3.799, 15.955], [8.348, 8.523, 24.393], [1.004, 0.042, 18.71], [8.353, 4.528, 22.815], [1.352, 1.803, 22.996], [1.344, 9.775, 22.808], [9.834, 8.618, 20.271], [6.6, 9.815, 24.764], [6.952, 3.275, 20.009], [4.853, 9.776, 22.809], [10.103, 4.561, 24.772], [1.193, 9.821, 20.506], [3.098, 2.116, 24.821], [4.886, 10.254, 18.826], [7.88, 0.284, 18.935], [4.844, 4.525, 22.816], [4.847, 3.268, 24.396], [4.504, 2.487, 19.938], [6.598, 4.562, 24.766], [1.067, 4.282, 20.696], [3.18, 6.445, 19.274], [8.433, 4.642, 20.64], [9.872, 3.351, 20.401], [8.347, 7.052, 23.004], [10.1, 0.684, 23.288], [6.598, 2.122, 24.817], [1.348, 8.519, 24.393], [6.598, 0.686, 23.29], [3.1, 7.369, 24.824], [10.097, 9.813, 24.763], [8.349, 1.803, 23.002], [2.777, 9.296, 16.804], [1.985, 2.776, 19.716], [1.351, 3.268, 24.394], [1.348, 4.524, 22.813], [3.17, 5.248, 20.988], [0.611, 5.771, 13.304], [5.139, 5.425, 19.189], [5.025, 2.425, 17.585], [8.349, 6.131, 19.202], [2.493, 1.949, 17.094], [0.264, 8.437, 13.978], [7.59, 4.784, 14.703], [0.136, 9.587, 11.438], [6.914, 1.02, 16.881], [9.277, 10.064, 16.621], [7.39, 6.838, 12.543], [5.422, 0.74, 14.468], [5.595, 9.537, 14.635], [7.357, 8.343, 17.854], [0.218, 3.099, 14.651], [5.485, 9.392, 16.392], [6.888, 6.291, 14.141], [4.265, 9.114, 17.569], [7.597, 9.797, 16.822], [7.376, 9.332, 14.988], [3.152, 4.549, 17.949], [0.17, 7.986, 17.451], [0.306, 7.958, 12.351], [3.188, 2.857, 18.347], [4.654, 3.496, 14.48], [3.436, 4.261, 12.226], [0.32, 4.937, 14.787]]}, "structure_after_r2SCAN": {"cell_angstrom": [10.5, 10.5, 30.0], "elements": "O O Si O O O O O O Si Si O Si Si Si O O O Si O O O Si O O O Si Si O O Si O O O Si O Si O O Si O O O O O Si O Si O Si Si O O Si Si Si O O O O O Si O O O O Si Si O O O O Hf Hf O Hf O O Hf O Hf O O Hf Hf O Hf O Hf O O O O O O Hf O O O O O Hf O Hf O O Hf Hf O O Hf O O O O O O O O O Hf O O O O Hf O O Hf Hf Hf O O Hf O Hf Hf O O O O O Hf O O O O O O O O Ge O O O Ge O Ge O O O O Ge Mo O O O Mo Mo O O Mo", "tags": "1000010001111101010001000001111010010001110111011001110010010001001010101112121211112221212222111111221111212121222121221211221211112222222211221111111111111111111111111111", "positions_angstrom": [[5.042, 4.488, 10.118], [2.27, 1.735, 8.366], [4.449, 5.534, 6.168], [8.019, 7.15, 5.176], [8.524, 3.012, 6.4], [0.972, 4.1, 10.192], [5.318, 6.712, 5.428], [0.569, 9.319, 8.616], [6.514, 10.289, 7.666], [3.035, 0.805, 9.49], [3.814, 7.833, 12.593], [5.851, 8.54, 9.698], [0.604, 0.643, 11.331], [3.755, 2.838, 13.215], [6.81, 8.898, 8.484], [2.552, 1.887, 13.718], [5.598, 1.404, 5.803], [8.328, 9.054, 9.108], [6.651, 0.181, 6.068], [6.735, 7.722, 7.374], [9.37, 0.597, 7.819], [4.774, 1.923, 12.384], [8.494, 4.187, 7.513], [1.124, 5.967, 8.291], [9.398, 8.479, 6.867], [2.342, 7.92, 7.145], [1.857, 1.486, 6.778], [10.135, 3.214, 10.022], [4.513, 1.321, 9.897], [4.506, 6.424, 12.099], [7.634, 3.812, 11.707], [7.057, 4.287, 8.213], [1.464, 5.523, 15.856], [2.818, 5.676, 6.074], [5.484, 4.293, 8.558], [9.056, 7.289, 12.315], [4.62, 2.615, 6.301], [8.17, 0.663, 5.631], [8.886, 5.684, 7.097], [5.815, 9.14, 11.185], [4.415, 8.245, 14.077], [6.636, 8.247, 12.255], [1.88, 10.378, 6.546], [4.272, 9.072, 11.645], [10.32, 1.609, 10.275], [1.311, 5.669, 9.873], [4.791, 5.529, 7.764], [1.048, 1.525, 14.201], [6.383, 0.142, 11.258], [1.972, 9.331, 7.78], [1.638, 6.504, 6.825], [9.127, 3.736, 11.16], [0.285, 1.21, 12.8], [3.978, 5.174, 11.163], [9.27, 1.555, 6.496], [6.573, 7.714, 5.754], [2.224, 7.768, 12.499], [0.367, 1.914, 6.219], [4.869, 4.063, 5.569], [6.764, 2.682, 10.922], [4.868, 2.918, 7.902], [9.285, 6.987, 6.214], [3.149, 9.836, 8.772], [7.137, 5.36, 11.491], [9.59, 3.572, 8.541], [6.321, 9.27, 5.281], [5.598, 1.553, 11.084], [9.541, 9.507, 8.123], [2.153, 0.717, 10.852], [3.066, 2.214, 5.981], [2.872, 5.822, 10.217], [0.346, 6.641, 5.823], [4.787, 3.947, 20.755], [10.031, 6.803, 19.047], [6.497, 8.208, 20.613], [2.752, 0.321, 23.321], [6.109, 0.236, 21.119], [8.002, 9.413, 22.842], [4.536, 9.256, 20.811], [6.251, 7.008, 24.855], [6.109, 6.735, 19.344], [9.753, 0.12, 21.24], [9.776, 5.485, 21.232], [8.039, 9.599, 20.707], [9.752, 5.569, 23.332], [2.748, 4.195, 24.806], [8.005, 2.904, 24.428], [0.818, 0.378, 15.28], [4.503, 8.156, 24.426], [6.286, 5.372, 21.224], [1.003, 6.685, 23.04], [4.5, 1.44, 23.035], [4.502, 6.687, 23.037], [2.75, 9.445, 24.789], [4.356, 7.187, 17.987], [5.933, 1.298, 19.08], [7.671, 3.538, 13.322], [4.111, 7.392, 20.41], [9.151, 5.115, 15.399], [1.473, 7.643, 19.775], [9.75, 7.007, 24.855], [2.752, 5.568, 23.332], [2.728, -0.325, 21.144], [0.665, 9.568, 16.871], [0.495, 6.747, 10.733], [0.871, 5.264, 19.142], [6.251, 5.571, 23.329], [5.546, 2.235, 15.761], [9.756, 1.754, 24.849], [6.883, 3.686, 15.94], [8.002, 8.159, 24.427], [0.767, -0.266, 18.7], [8.007, 4.163, 22.849], [1.006, 1.439, 23.03], [0.997, 9.41, 22.842], [9.487, 8.308, 20.238], [6.254, 9.451, 24.798], [6.614, 2.969, 20.053], [4.507, 9.412, 22.843], [9.757, 4.197, 24.806], [0.864, 9.507, 20.498], [2.752, 1.751, 24.855], [4.535, 9.994, 18.879], [7.52, -0.056, 18.988], [4.498, 4.161, 22.85], [4.501, 2.904, 24.43], [4.17, 2.202, 19.942], [6.252, 4.198, 24.8], [0.725, 3.992, 20.7], [2.862, 6.155, 19.274], [8.104, 4.334, 20.656], [9.543, 3.053, 20.385], [8.001, 6.688, 23.038], [9.754, 0.32, 23.322], [6.252, 1.757, 24.851], [1.002, 8.155, 24.427], [6.252, 0.322, 23.324], [2.754, 7.005, 24.858], [9.751, 9.449, 24.797], [8.003, 1.439, 23.036], [2.52, 8.925, 16.81], [1.678, 2.518, 19.718], [1.005, 2.903, 24.428], [1.002, 4.159, 22.847], [2.836, 4.96, 20.999], [0.533, 5.642, 13.268], [4.811, 5.123, 19.204], [4.744, 2.263, 17.597], [8.027, 5.814, 19.204], [2.217, 1.629, 17.14], [0.235, 8.332, 13.984], [7.589, 4.631, 14.703], [0.189, 9.536, 11.442], [6.705, 0.912, 17.023], [9.063, 9.929, 16.765], [7.431, 6.732, 12.536], [5.334, 0.645, 14.533], [5.491, 9.445, 14.727], [7.111, 8.103, 17.903], [0.48, 2.996, 14.722], [5.248, 9.33, 16.477], [6.987, 6.186, 14.152], [4.02, 8.844, 17.576], [7.39, 9.643, 17.0], [7.222, 9.224, 15.136], [2.797, 4.285, 17.932], [-0.114, 7.741, 17.42], [0.318, 7.898, 12.341], [2.888, 2.597, 18.36], [4.459, 3.369, 14.569], [3.387, 4.069, 12.206], [0.366, 4.836, 14.782]]}, "run_times": ["melt and quench of 2 cells with the learned potential PET-MAD, 64 runs (172 atoms): 2,213 to 8,244 s each on 4 vCPUs (AMD EPYC, Intel Xeon).", "r²SCAN relaxation, 128 runs (172 atoms): 115 to 1,035 s each on 16 vCPUs (AMD EPYC, Intel Xeon).", "HSE06 single point, 4 runs (172 atoms): 483 to 725 s each on 16 vCPUs (AMD EPYC, Intel Xeon)."]}